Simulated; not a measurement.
{"formula": "V2MnFe", "space_group": "Fm-3m", "property": "Bader charges", "method": {"name": "r²SCAN, with Bader's analysis of the density", "program": "our DFT code", "known_error": "In our tests on over 100 crystals, our DFT code's and VASP's mean charges of an element differed by 0.01 e in the median, and by about 0.3 e at most, in perchlorates, where our DFT code's match a calculation with all the electrons."}, "notes": ["A Bader charge is not an oxidation state: in a salt it's usually smaller, and in an alloy it also counts how the atoms share the space.", "Our own script averages the atoms' charges, and gives any maximum of the density on a bond between two like atoms of a non-metal or metalloid to those atoms.", "Electrons between the atoms, as in an electride, count as an atom's unless the density has a maximum there.", "The remaining notes are on the crystal's structure and ground state.", "r²SCAN puts the magnetic metals Cr, Fe and Co too low in energy beside many of their compounds, so one that has been made can seem unstable, most of all where that element is among its competing phases.", "r²SCAN can give a metal moments that are too large, or that the real one lacks, and can choose the wrong order.", "r²SCAN's large moments on V made several metals' volumes over 5% too large in our tests."], "values": {"mean_charges_e": {"V": 0.68, "Mn": -0.59, "Fe": -0.76}, "mean_basin_volumes_Å3": {"V": 11.4, "Mn": 14.9, "Fe": 15.2}}, "structure": {"cell": {"a": 5.961}, "sites": [["V", "8c", 0.25, 0.25, 0.25], ["Mn", "4a", 0, 0, 0], ["Fe", "4b", 0.5, 0.5, 0.5]], "relaxed_in": "r²SCAN", "starting_structure": "a calculated one from the Materials Project"}, "ground_state": {"method": "r²SCAN", "program": "our DFT code", "energy_above_hull_meV_per_atom": 15, "magnetic_order": "ferrimagnetic"}, "run_times": {"this_property": ["Our DFT code, r²SCAN single point with Bader charges (4 atoms, 16×16×16 k-mesh, spin-polarised): 44 s on 4 vCPUs (AMD EPYC)."]}}